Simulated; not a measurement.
{"formula": "LiNbO3", "space_group": "R3c", "property": "a dopant's or impurity's charge states, levels and formation energy", "of": {"defect": "Pd on Li's site"}, "series": ["Guests on Li's site in LiNbO3 (R3c)", "Pd on Li's site in different crystals"], "results": {"r²SCAN": {"method": {"name": "r²SCAN supercell at one k-point, searched from several starting structures in PBEsol, corrected for its size, and set against HSE06's band edges, with the energies of the states that are stable or nearly so from a larger supercell of 190 atoms", "program": "VASP 6.6.1 for the supercells and the alignment of the band edges, and our DFT code for the host's permittivities, gap in HSE06 and competing phases, with our own scripts for the search, the relaxations and the size correction", "known_error": "As it's run here, against 33 measured levels of 4d and 5d metals on a site (21 in Si or Ge), this method was 0.18 eV off on average, or 14% of the gap (35% at worst), and mostly too high, where guessing mid-gap is 26% off. Any that it didn't find in the gap (5) count as at its edge. That passed our mark. The tests of the method as it's run here weren't blind: the calculation, and our rules for which values count, were refined after results on those cases had been seen, though nothing was fitted to them. Formation energies were checked only for 8 interstitial 3d metals in Si, and were 0.43 eV (16%) from measured ones on average, and mostly too low.", "formation_energies": "They are VASP's, all lowered by 0.09 eV, which is our DFT code's difference from it on single points at a charge of +3, each with its own elements. That is because VASP's PAW files here are lighter."}, "values": {"host_band_gap_in_HSE06_eV": 5.03, "stable_charges": [3, 1, -1], "further_charges_may_be_stable": true, "transition_levels": [{"charges": "+3/+1", "above_valence_band_eV": 2.61, "below_conduction_band_eV": 2.42}, {"charges": "+1/-1", "above_valence_band_eV": 3.51, "below_conduction_band_eV": 1.52}], "formation_energy_with_fermi_level_at_valence_band_top_eV": {"+3": -6.7, "+2": -4.06, "+1": -1.48, "0": 2.07, "-1": 5.54}, "formation_energy_with_fermi_level_in_mid_gap_eV": 0.85, "growth_for_these_energies": {"favours_the_defect": "most", "chemical_potentials_from_elements_at_0_K_eV": {"Pd": 0.0, "Li": -3.2}, "in_equilibrium_with": ["elemental Pd", "solid PdO from the Materials Project", "solid LiNb₃O₈ from the Materials Project"]}, "unpaired_electrons": {"+3": 0, "+1": 2, "-1": 0}}, "bader_charges": {"method": "Bader's partition of r²SCAN's density in our DFT code, on VASP's structures and spins, in units of e. They are usually much smaller than formal charges.", "by_the_cell's_charge": {"+5": {"guest": 1.67, "atom_that_it_replaces": 0.91, "nearest_neighbours": [{"element": "O", "count": 6, "mean_charge": -1.02, "in_the_perfect_crystal": -1.26}]}, "+4": {"guest": 1.61, "atom_that_it_replaces": 0.91, "nearest_neighbours": [{"element": "O", "count": 6, "mean_charge": -1.08, "in_the_perfect_crystal": -1.26}]}, "+3": {"guest": 1.52, "atom_that_it_replaces": 0.91, "nearest_neighbours": [{"element": "O", "count": 6, "mean_charge": -1.13, "in_the_perfect_crystal": -1.26}]}, "+1": {"guest": 1.07, "atom_that_it_replaces": 0.91, "nearest_neighbours": [{"element": "O", "count": 6, "mean_charge": -1.21, "in_the_perfect_crystal": -1.26}]}, "−1": {"guest": 0.33, "atom_that_it_replaces": 0.91, "nearest_neighbours": [{"element": "O", "count": 3, "mean_charge": -1.2, "in_the_perfect_crystal": -1.26}]}}}, "second_code": {"method": "Our DFT code repeated the stable states in r²SCAN as single points on VASP's structures and spins, with its own PAW files and its own energies of the elements. It then searched each for a lower electronic state, with the spin free and the atoms held. The structures, the band edges, any change in a larger supercell and any hydrogen-like estimate are taken from the first calculation, so those aren't checked.", "levels_above_valence_band": {"(+3/+1)": {"VASP_eV": 2.61, "dft_eV": 2.58, "difference_as_percent_of_the_gap": -0.6}, "(+1/−1)": {"VASP_eV": 3.51, "dft_eV": 3.57, "difference_as_percent_of_the_gap": 1.2}}, "formation_energy_from_the_elements_in_mid_gap": {"VASP_eV": 4.13, "dft_eV": 4.05, "difference_as_percent": -2.1}, "search_by_charge": {"+5": "It found no state more than 0.05 eV lower.", "+4": "It found no state more than 0.05 eV lower.", "+3": "It found no state more than 0.05 eV lower.", "+1": "It found no state more than 0.05 eV lower.", "−1": "It found no state more than 0.05 eV lower."}}}, "HSE06": {"method": {"name": "HSE06 supercell at one k-point, with the atoms relaxed from where r²SCAN left them after a search in PBEsol, and corrected for its size, with r²SCAN's changes of energy in a larger supercell of 190 atoms", "program": "Our DFT code, after the semilocal runs in VASP 6.6.1, with our own scripts for the search, the relaxations and the size correction", "known_error": "As it's run here, against 33 measured levels of 4d and 5d metals on a site (21 in Si or Ge), this method was 0.12 eV off on average, or 10% of the gap (32% at worst), and mostly too high, where guessing mid-gap is 26% off. Any that it didn't find in the gap (6) count as at its edge. That passed our mark. The tests of the method as it's run here weren't blind: the calculation, and our rules for which values count, were refined after results on those cases had been seen, though nothing was fitted to them."}, "values": {"host_band_gap_eV": 5.13, "stable_charges": null, "transition_levels": [{"charges": "+5/+4", "above_valence_band_eV": null, "below_conduction_band_eV": null}, {"charges": "+4/+3", "above_valence_band_eV": null, "below_conduction_band_eV": null}, {"charges": "+3/+1", "above_valence_band_eV": 2.44, "below_conduction_band_eV": 2.69}, {"charges": "+1/0", "above_valence_band_eV": 3.49, "below_conduction_band_eV": 1.64}, {"charges": "0/-1", "above_valence_band_eV": 3.81, "below_conduction_band_eV": 1.32}]}}, "DD-RSH-CAM": {"method": {"name": "DD-RSH-CAM supercell at one k-point, with the atoms relaxed from where r²SCAN left them after a search in PBEsol, and corrected for its size, with r²SCAN's changes of energy in a larger supercell of 190 atoms", "program": "Our DFT code, after the semilocal runs in VASP 6.6.1, with our own scripts for the search, the relaxations and the size correction", "known_error": "As it's run here, against 31 measured levels of 4d and 5d metals on a site (21 in Si or Ge), this method was 0.17 eV off on average, or 13% of the gap (32% at worst), and mostly too high, where guessing mid-gap is 25% off. Any that it didn't find in the gap (6) count as at its edge. That passed our mark. It gave no value for 2 more. The tests of the method as it's run here weren't blind: the calculation, and our rules for which values count, were refined after results on those cases had been seen, though nothing was fitted to them."}, "values": {"host_band_gap_eV": 6.19, "stable_charges": null, "transition_levels": [{"charges": "+5/+4", "above_valence_band_eV": null, "below_conduction_band_eV": null}, {"charges": "+4/+3", "above_valence_band_eV": null, "below_conduction_band_eV": null}, {"charges": "+3/+1", "above_valence_band_eV": 2.83, "below_conduction_band_eV": 3.37}, {"charges": "+1/0", "above_valence_band_eV": 4.29, "below_conduction_band_eV": 1.9}, {"charges": "0/-1", "above_valence_band_eV": 4.93, "below_conduction_band_eV": 1.27}]}}}, "formation_energy_from_the_elements_in_mid_gap": {"about": "The guest comes from its element at 0 K, and any atom that it replaces returns to its own, so no compound limits their chemical potentials. The Fermi level is in the middle of HSE06's gap, and each method has its own lowest charge there. The elements have r²SCAN's structures and magnetic orders in each method, but for weak moments and moves worth under 0.05 eV, and any change that r²SCAN found in a larger supercell is added in each. Unless it's noted otherwise, the r²SCAN and rev-vdW-DF2 values are VASP's, shifted by our DFT code's difference from it on single points in r²SCAN. The HSE06 value comes from the same code and supercells as its levels, with no dispersion forces. The rev-vdW-DF2 value comes from single points in VASP on r²SCAN's structures and spins, at each charge within 0.5 eV of the lowest in r²SCAN. HSE06's and rev-vdW-DF2's formation energies haven't been checked against measurements.", "r²SCAN": {"program": "VASP, shifted towards our DFT code", "charge": 3, "energy_eV": 4.05}, "HSE06": {"no_value": "It isn't settled in this method."}, "rev-vdW-DF2": {"program": "VASP, shifted towards our DFT code", "charge": 3, "energy_eV": 4.17}, "agreement": {"on_the_sign": "they agree", "spread_eV": 0.12, "spread_as_percent_of_the_mean_size": 3}}, "explaining_quantities": {"about": "These are for the first supercell, and the charges that came out stable, except those whose energy is only an estimate. Each functional relaxes from the last one's structure, and stops once it's predicted to gain under 8 meV more (16 in r²SCAN, after its first step), so distances may be a few hundredths of an Å off its own minimum, or still the last one's. One k-point can split bonds that should be equal, by as much as 6% for a soft centre in a narrow gap, and so a splitting of that size doesn't show a real distortion. A guest's move off its site may be false too. Orbitals are Kohn–Sham ones at the supercell's one k-point, which misses the band edges, and count from that functional's own valence-band top with no correction for the cell's charge, so they aren't transition levels. The nearest atoms needn't all be bonded.", "host_band_edges_on_r²SCAN's_structure_with_the_mean_potentials_aligned": {"r²SCAN": {"valence_band_top_eV": 0.0, "conduction_band_bottom_eV": 3.94}, "HSE06": {"valence_band_top_eV": -0.71, "conduction_band_bottom_eV": 4.32}}, "host_static_permittivity_in_r²SCAN_principal_values": [24.3, 39.6, 39.6], "r²SCAN": {"moments_and_shares": "within VASP's atomic spheres", "nearest_atoms_of_the_replaced_atom_Å": {"O": [2.03, 2.03, 2.03, 2.23, 2.23, 2.23]}, "by_charge": {"+5": {"is_settled": false, "nearest_atoms_Å": {"O": [1.94, 1.97, 1.98, 1.98, 1.98, 1.99]}, "guest_off_its_site_Å": 0.2, "largest_move_of_a_host_atom_Å": 0.23, "the_cell's_moment_μB": 2, "moment_on_the_guest_μB": 0.32, "highest_filled_orbital": {"eV": 0.04, "percent_on_the_guest": 17}, "lowest_empty_orbital": {"eV": 0.22, "percent_on_the_guest": 19}}, "+4": {"is_settled": false, "nearest_atoms_Å": {"O": [1.98, 1.98, 1.99, 2.0, 1.99, 2.0]}, "guest_off_its_site_Å": 0.19, "largest_move_of_a_host_atom_Å": 0.17, "the_cell's_moment_μB": 1, "moment_on_the_guest_μB": 0.2, "highest_filled_orbital": {"eV": 0.03}, "lowest_empty_orbital": {"eV": 0.21, "percent_on_the_guest": 24}}, "+3": {"nearest_atoms_Å": {"O": [1.99, 1.99, 2.0, 2.03, 2.03, 2.03]}, "guest_off_its_site_Å": 0.21, "largest_move_of_a_host_atom_Å": 0.16, "the_cell's_moment_μB": 0, "highest_filled_orbital": {"eV": 0.07, "percent_on_the_guest": 24}, "lowest_empty_orbital": {"eV": 2.49, "percent_on_the_guest": 47}}, "+1": {"nearest_atoms_Å": {"O": [2.16, 2.16, 2.16, 2.22, 2.22, 2.22]}, "guest_off_its_site_Å": 0.09, "largest_move_of_a_host_atom_Å": 0.1, "the_cell's_moment_μB": 2, "moment_on_the_guest_μB": 1.3, "highest_filled_orbital": {"eV": 1.54, "percent_on_the_guest": 51}, "lowest_empty_orbital": {"eV": 3.18, "percent_on_the_guest": 57}}, "-1": {"nearest_atoms_Å": {"O": [2.14, 2.15, 2.77, 2.78, 2.78]}, "guest_off_its_site_Å": 1.05, "largest_move_of_a_host_atom_Å": 0.26, "the_cell's_moment_μB": 0, "highest_filled_orbital": {"eV": 2.16, "percent_on_the_guest": 69}, "lowest_empty_orbital": {"eV": 3.86, "percent_on_the_guest": 1}}}}, "HSE06": {"moments_and_shares": "Hirshfeld's and Voronoi's, in our DFT code", "nearest_atoms_of_the_replaced_atom_Å": {"O": [2.06, 2.06, 2.06, 2.24, 2.25, 2.25]}, "by_charge": {"+5": {"is_settled": false, "nearest_atoms_Å": {"O": [1.94, 1.94, 1.96, 1.96, 1.97, 2.0]}, "guest_off_its_site_Å": 0.31, "largest_move_of_a_host_atom_Å": 0.33, "the_cell's_moment_μB": 2, "moment_on_the_guest_μB": 0.17, "highest_filled_orbital": {"eV": 0.0, "percent_on_the_guest": 3}, "lowest_empty_orbital": {"eV": 1.97, "percent_on_the_guest": 8}}, "+4": {"is_settled": false, "nearest_atoms_Å": {"O": [1.94, 1.96, 1.96, 1.97, 2.01, 2.02]}, "guest_off_its_site_Å": 0.27, "largest_move_of_a_host_atom_Å": 0.33, "the_cell's_moment_μB": 1, "moment_on_the_guest_μB": 0.1, "highest_filled_orbital": {"eV": 0.0, "percent_on_the_guest": 6}, "lowest_empty_orbital": {"eV": 1.99, "percent_on_the_guest": 10}}, "+3": {"is_settled": false, "nearest_atoms_Å": {"O": [1.97, 1.97, 1.97, 2.04, 2.04, 2.04]}, "guest_off_its_site_Å": 0.25, "largest_move_of_a_host_atom_Å": 0.16, "the_cell's_moment_μB": 0, "highest_filled_orbital": {"eV": -0.02, "percent_on_the_guest": 10}, "lowest_empty_orbital": {"eV": 3.73, "percent_on_the_guest": 41}}, "+1": {"is_settled": false, "nearest_atoms_Å": {"O": [2.18, 2.18, 2.18, 2.2, 2.2, 2.21]}, "guest_off_its_site_Å": 0.11, "largest_move_of_a_host_atom_Å": 0.08, "the_cell's_moment_μB": 2, "moment_on_the_guest_μB": 1.36, "highest_filled_orbital": {"eV": 1.35, "percent_on_the_guest": 40}, "lowest_empty_orbital": {"eV": 4.54, "percent_on_the_guest": 50}}, "0": {"is_settled": false, "nearest_atoms_Å": {"O": [2.15, 2.21, 2.29, 2.32, 2.37, 2.52]}, "guest_off_its_site_Å": 0.08, "largest_move_of_a_host_atom_Å": 0.32, "the_cell's_moment_μB": 1, "moment_on_the_guest_μB": 0.79, "highest_filled_orbital": {"eV": 2.54, "percent_on_the_guest": 66}, "lowest_empty_orbital": {"eV": 5.07, "percent_on_the_guest": 33}}, "-1": {"is_settled": false, "nearest_atoms_Å": {"O": [2.18, 2.72, 2.74, 2.74]}, "guest_off_its_site_Å": 1.02, "largest_move_of_a_host_atom_Å": 0.24, "the_cell's_moment_μB": 0, "highest_filled_orbital": {"eV": 2.5, "percent_on_the_guest": 66}, "lowest_empty_orbital": {"eV": 5.16, "percent_on_the_guest": 1}}}}, "DD-RSH-CAM": {"moments_and_shares": "Hirshfeld's and Voronoi's, in our DFT code", "nearest_atoms_of_the_replaced_atom_Å": {"O": [2.08, 2.08, 2.08, 2.25, 2.26, 2.26]}, "by_charge": {"+5": {"is_settled": false, "nearest_atoms_Å": {"O": [1.92, 1.92, 1.95, 1.98, 1.99, 2.01]}, "guest_off_its_site_Å": 0.33, "largest_move_of_a_host_atom_Å": 0.35, "the_cell's_moment_μB": 2, "moment_on_the_guest_μB": 0.08, "highest_filled_orbital": {"eV": 0.01, "percent_on_the_guest": 1}, "lowest_empty_orbital": {"eV": 3.88, "percent_on_the_guest": 4}}, "+4": {"is_settled": false, "nearest_atoms_Å": {"O": [1.91, 1.94, 1.95, 1.99, 2.01, 2.01]}, "guest_off_its_site_Å": 0.3, "largest_move_of_a_host_atom_Å": 0.35, "the_cell's_moment_μB": 1, "moment_on_the_guest_μB": 0.04, "highest_filled_orbital": {"eV": -0.02, "percent_on_the_guest": 1}, "lowest_empty_orbital": {"eV": 3.87, "percent_on_the_guest": 4}}, "+3": {"is_settled": false, "nearest_atoms_Å": {"O": [1.94, 1.94, 1.95, 2.03, 2.03, 2.03]}, "guest_off_its_site_Å": 0.28, "largest_move_of_a_host_atom_Å": 0.17, "the_cell's_moment_μB": 0, "highest_filled_orbital": {"eV": -0.05, "percent_on_the_guest": 6}, "lowest_empty_orbital": {"eV": 5.06, "percent_on_the_guest": 39}}, "+1": {"is_settled": false, "nearest_atoms_Å": {"O": [2.2, 2.2, 2.2]}, "guest_off_its_site_Å": 0.11, "largest_move_of_a_host_atom_Å": 0.08, "the_cell's_moment_μB": 2, "moment_on_the_guest_μB": 1.46, "highest_filled_orbital": {"eV": 0.97, "percent_on_the_guest": 32}, "lowest_empty_orbital": {"eV": 5.97, "percent_on_the_guest": 34}}, "0": {"is_settled": false, "nearest_atoms_Å": {"O": [2.22, 2.33, 2.35, 2.36, 2.53]}, "guest_off_its_site_Å": 0.07, "largest_move_of_a_host_atom_Å": 0.27, "the_cell's_moment_μB": 1, "moment_on_the_guest_μB": 0.84, "highest_filled_orbital": {"eV": 2.51, "percent_on_the_guest": 67}, "lowest_empty_orbital": {"eV": 6.23, "percent_on_the_guest": 1}}, "-1": {"is_settled": false, "nearest_atoms_Å": {"O": [2.2, 2.22, 2.71, 2.72, 2.72]}, "guest_off_its_site_Å": 1.01, "largest_move_of_a_host_atom_Å": 0.25, "the_cell's_moment_μB": 0, "highest_filled_orbital": {"eV": 2.76, "percent_on_the_guest": 69}, "lowest_empty_orbital": {"eV": 6.23, "percent_on_the_guest": 1}}}}}, "structure": {"host": {"relaxed_in": "r²SCAN", "relaxed_by": "our DFT code", "cell": {"a": 5.138, "c": 13.884}, "sites": [["Li", "6a", 0, 0, 0], ["Nb", "6a", 0, 0, 0.2181], ["O", "18b", 0.0448, 0.3435, 0.2812]], "starting_structure": "a measured one from the Crystallography Open Database"}, "defect_in_r²SCAN": {"supercell_vectors_Å": [[-5.138, -8.899, 0.0], [-10.275, 0.0, 0.0], [-5.138, -2.966, -9.256]], "the_16_nearest_atoms_from_the_guest_by_charge_Å": {"+5, not settled": [["O", 1.71, 0.0, -0.92], ["O", -0.86, -1.51, -0.93], ["O", 0.86, 1.24, 1.27], ["O", -0.9, 1.49, -0.94], ["O", -1.51, 0.12, 1.28], ["O", 0.64, -1.37, 1.29], ["Nb", 0.01, 0.0, 2.94], ["Nb", -2.68, 1.61, 0.45], ["Nb", -0.03, -3.14, 0.45], ["Nb", 2.75, 1.55, 0.46], ["O", 1.68, 2.72, -0.94], ["O", 1.55, -2.8, -0.93], ["O", -3.23, 0.06, -0.93], ["Nb", 0.06, 3.05, -1.9], ["Li", -0.01, 2.99, 2.03], ["Li", -2.59, -1.5, 2.03]], "+4, not settled": [["O", -0.86, -1.52, -0.93], ["O", 0.85, 1.25, 1.28], ["O", -1.51, 0.12, 1.29], ["O", 1.76, 0.04, -0.94], ["O", 0.66, -1.37, 1.29], ["O", -0.91, 1.52, -0.94], ["Nb", 0.0, 0.0, 2.94], ["Nb", -2.67, 1.62, 0.46], ["Nb", -0.04, -3.12, 0.46], ["Nb", 2.73, 1.53, 0.46], ["O", 1.55, -2.84, -0.93], ["O", -3.24, 0.07, -0.93], ["O", 1.68, 2.77, -0.92], ["Nb", 2.6, -1.59, -1.87], ["Nb", 0.08, 3.05, -1.87], ["Nb", -2.7, -1.45, -1.89]], "+3": [["O", 0.86, 1.26, 1.27], ["O", 0.67, -1.38, 1.27], ["O", -1.53, 0.11, 1.28], ["O", 1.79, 0.03, -0.95], ["O", -0.93, 1.53, -0.95], ["O", -0.87, -1.57, -0.94], ["Nb", 0.0, 0.0, 2.91], ["Nb", -2.66, 1.6, 0.43], ["Nb", -0.06, -3.11, 0.44], ["Nb", 2.72, 1.51, 0.43], ["O", 1.69, 2.77, -0.96], ["O", 1.55, -2.85, -0.96], ["O", -3.25, 0.08, -0.97], ["Nb", -2.64, -1.46, -1.87], ["Nb", 2.58, -1.56, -1.88], ["Nb", 0.06, 3.02, -1.88]], "+1": [["O", -1.05, 1.66, -0.89], ["O", -0.92, -1.74, -0.88], ["O", 1.97, 0.08, -0.89], ["O", 0.91, 1.34, 1.51], ["O", 0.7, -1.47, 1.51], ["O", -1.62, 0.12, 1.51], ["Nb", 0.0, -0.01, 2.98], ["Nb", -2.63, 1.52, 0.6], ["Nb", 2.63, 1.52, 0.6], ["Nb", -0.01, -3.04, 0.6], ["O", 1.67, 2.79, -0.82], ["O", 1.58, -2.84, -0.82], ["O", -3.25, 0.06, -0.83], ["Nb", 2.6, -1.53, -1.74], ["Nb", -2.63, -1.49, -1.74], ["Nb", 0.02, 3.02, -1.74]], "-1": [["O", -1.15, 1.78, 0.27], ["O", -0.93, -1.91, 0.28], ["O", 2.13, 0.11, 0.27], ["O", -1.77, -0.16, -2.12], ["O", 1.05, -1.48, -2.11], ["O", 0.78, 1.62, -2.12], ["Nb", 0.02, -0.01, -2.79], ["Nb", -2.57, -1.45, -0.61], ["Nb", 0.06, 2.97, -0.62], ["Nb", 2.58, -1.53, -0.61], ["O", -1.61, 0.11, 2.68], ["O", 0.93, 1.34, 2.67], ["O", 0.73, -1.47, 2.67], ["Li", -2.59, 1.53, -1.28], ["O", -3.25, 0.06, 0.32], ["Li", 0.0, -3.03, -1.28]]}}}, "notes": {"on all the methods": ["Charges from +5 to −1 were calculated, in a supercell of 80 atoms whose images lie 10.3 Å apart. There, at one mean-value k-point, away from Γ, VASP relaxed 108 defect structures with PBEsol, and then, with r²SCAN, the best at each charge that the defect held. A relaxation stops, often at its first step in the second functional, once it is predicted to gain under 4 meV more in the first or 8 meV in the second (16 after its first step), and that gain is counted. One that runs out of steps may have up to 50 meV left. The size correction (after Kumagai and Oba) uses a static permittivity of 24 to 40 by axis. Of the structures in PBEsol, 60 began from random distortions, at charges of +5, +4, +3, +2, +1, 0 and −1. Where PBEsol left other forms near the best there, the lowest few were relaxed in r²SCAN too. Last, eight in PBEsol began from the best structure of a nearby charge. That stage found no clearly lower state that is counted. Since the first supercell's size can decide between close structures, one more of them, at a charge of −1, was relaxed in r²SCAN in a larger one too. No clearly lower state came of that.", "Only the nearest neighbours are listed, so longer bonds may be left out.", "Every value leaves out spin–orbit coupling, which in r²SCAN narrows the host's gap by 0.04 eV (1%).", "The host was relaxed with its symmetry kept. On a coarser k-mesh that both codes took, VASP's gap with the supercell's PAW files differs from our DFT code's in HSE06 by −0.108 eV (−2.2%), and in DD-RSH-CAM by −0.125 eV (−2.1%). The conduction-band bottom is set by our DFT code's gap, so depths below it from VASP's cells would change by as much against VASP's own.", "DD-RSH-CAM's share of exact exchange comes from the electronic permittivity in r²SCAN, and wasn't made self-consistent. Fitted to the screening in the random-phase approximation on r²SCAN's bands, its inverse range is 1.40 Å⁻¹.", "The search can still miss a lower structure. In 91 settled defects of a random sample, twelve further random starting structures at each charge that they held lowered the least energy at some Fermi level by over 0.1 eV in 11, in r²SCAN's first supercell. The median of those falls was 0.4 eV (17% of the gap), and the largest 1.9 eV. Counting unstable charges too, 27 of 424 states fell by over 0.1 eV. This record's values include no such further random structures.", "To scale any error here, 0.1 eV is 2% of this crystal's gap in HSE06. The tests and other runs of ours that the methods' notes cite mostly used earlier builds of the programs."], "on r²SCAN": ["Aligned by the mean electrostatic potential, HSE06's valence-band top lies 0.71 eV below r²SCAN's, and its conduction-band bottom 0.38 eV above r²SCAN's, whose gap is 3.94 eV with the supercell's settings. Unless it is said below, a deep level stays put while those edges move, so its depth changes by that edge's shift.", "With r²SCAN, VASP also relaxed the states that are stable or nearly so in a larger supercell, of 190 atoms whose images lie 13.7 Å apart, and corrected them likewise. That changed their energies by +0.15 eV at +5, −0.02 eV at +4, −0.10 eV at +3, 0.00 eV at +2, +0.01 eV at +1, −0.03 eV at 0 and −0.07 eV at −1. The results include those changes, while the structures and the relaxation that follows a capture are the first cell's. Any other charge takes the change of the nearest one that was repeated. Counting from the valence-band top, the first cell alone gave (+5/+4) at 0.63 eV; (+4/+3) at 0.65 eV; (+3/+2) at 2.54 eV; (+2/+1) at 2.58 eV; (+1/−1) at 3.55 eV. Not all of that is settled. A still larger cell might move (+5/+4) and the formation energy by up to as much again, either way.", "The level (+3/+1) takes more than one electron at once, but there the charge +2 lies 0.02 eV higher, so near that a negative U isn't shown. The level (+1/−1) takes more than one electron at once, but there the charge 0 lies 0.04 eV higher, so near that a negative U isn't shown.", "At a charge of +1, with two unpaired electrons and 68% of the atoms' spin on one Pd, it has 6 O at 2.16 to 2.22 Å, where Li had 6 O at 2.05 to 2.24 Å. At a charge of +3, it has 6 O at 1.99 to 2.03 Å, where Li had 6 O at 2.05 to 2.24 Å. At a charge of −1, it has 3 O at 2.14 Å, where Li had 6 O at 2.05 to 2.24 Å (of which 3 O are now 3.13 Å away), and lies 1.1 Å off the site. At a charge of +4, with one unpaired electron and 49% of the atoms' spin on two O and one Pd, it has 6 O at 1.99 Å, where Li had 6 O at 2.05 to 2.24 Å. At a charge of +5, with two unpaired electrons and 55% of the atoms' spin on two O and one Pd, it has 6 O at 1.94 to 1.99 Å, where Li had 6 O at 2.05 to 2.24 Å.", "At a charge of +1 the defect can capture a hole from the valence-band top, which frees 2.59 eV. Its luminescence isn't settled, since the run at a charge of +2 with the atoms held didn't finish. This capture is at the level (+2/+1), 2.59 eV above the valence-band top and 2.44 eV below the conduction-band bottom. That isn't among the levels above, since the state at a charge of +2 misses being stable by 0.02 eV where it comes nearest. In that state, with one unpaired electron and 62% of the atoms' spin on one Pd, it has 6 O at 2.04 to 2.23 Å, where Li had 6 O at 2.05 to 2.24 Å.", "Where Pd has a partly filled d or f shell, its levels are less sure, since r²SCAN misplaces such a shell. At a charge of +5 the correction for the cell's size is 1.9 eV. It takes the charge as a point, and hasn't been tested here at so high a charge, so what rests on that state is less sure than usual.", "At a charge of +4, but for the move of the valence-band top to HSE06's, holes are bound hardly more deeply than in the perfect crystal, if at all, and may lie on the host. So that charge isn't counted. Whether a charge more positive than +3 is stable isn't known, since that turns on an energy that this method can't give.", "These numbers aren't settled, and are only for information. With the Fermi level at the valence-band top, the formation energy came out at −7.72 eV at a charge of +5 and −7.26 eV at +4. Counted from the valence-band top, the runs put the level (+5/+4) at 0.46 eV and the level (+4/+3) at 0.56 eV.", "O₂ is taken as no richer than at 1000 K and 1 bar, and all else is at 0 K. With the Fermi level less than 2.23 eV above the valence-band top its energy is below zero, so it would form until it had pushed the Fermi level back.", "In such a compound of Nb, HSE06's gap may be too wide as well as too narrow, and the levels' depths err with it. The edges' error also passes into the formation energies of charged states, and of those with a shallow or localised carrier.", "The chemical potentials rest on energies at 0 K in r²SCAN, by our DFT code, of the elements, the host and any competing phases, each relaxed within its symmetry and searched for lower magnetic states in small cells. Those phases were picked from lists of known and predicted crystals by earlier calculations and learned potentials' estimates, so one may have been missed. Unmeasured cells that seem to be only the host with a little of the guest weren't counted."], "on HSE06": ["Our DFT code then relaxed the perfect cell and seven of the defect's structures in HSE06, on the same lattice. The perfect cell's atoms moved by up to 0.06 Å, which gained 0.96 eV, and the defect's structures were given the same moves beforehand. The valence-band top and the gap of 5.13 eV are HSE06's by our DFT code for the crystal's own cell, whose atoms were relaxed likewise, but on a k-mesh and with its symmetry kept. That widened the gap by 0.10 eV.", "The study in r²SCAN has these doubts. At a charge of +4, but for the move of the valence-band top to HSE06's, holes are bound hardly more deeply than in the perfect crystal, if at all, and may lie on the host. So that charge isn't counted. Whether a charge more positive than +3 is stable isn't known, since that turns on an energy that this method can't give. The hybrid started only from its structures, so a level beside a charge of +4 isn't settled here either.", "At each structure's end our DFT code searched for a lower electronic state, with the net spin free. The atoms were held in that search, so it can miss a state that is lower only once they have moved. For the states that count it found none more than 0.03 eV lower.", "With r²SCAN, VASP also relaxed the states that are stable or nearly so in a larger supercell, of 190 atoms whose images lie 13.7 Å apart, and corrected them likewise. That changed their energies by +0.15 eV at +5, −0.02 eV at +4, −0.10 eV at +3, 0.00 eV at +2, +0.01 eV at +1, −0.03 eV at 0 and −0.07 eV at −1. HSE06 wasn't run in that cell, and its energies at those charges are given the same changes. A still larger cell might move a level by up to as much again, either way. Any other charge takes the change of the nearest one that was repeated.", "As the Fermi level rises through the gap, the defect's charge seems to go from +5 to +4, then +3, then +1, then 0, then −1. (+5/+4) isn't settled, and came out 0.34 eV above the valence-band top and 4.79 eV below the conduction-band bottom. (+4/+3) isn't settled, and came out 0.53 eV above the valence-band top and 4.60 eV below the conduction-band bottom. (+3/+1) lies 2.44 eV above the valence-band top and 2.69 eV below the conduction-band bottom. It takes more than one electron at once, but there the charge +2 lies 0.02 eV higher, so near that a negative U isn't shown. (+1/0) lies 3.49 eV above the valence-band top and 1.64 eV below the conduction-band bottom. (0/−1) lies 3.81 eV above the valence-band top and 1.32 eV below the conduction-band bottom.", "Counting from the valence-band top, the study from r²SCAN's energies, in HSE06's gap of 5.03 eV on r²SCAN's structure, has (+5/+4) at 0.46 eV; (+4/+3) at 0.57 eV; (+3/+1) at 2.61 eV; (+1/−1) at 3.51 eV. Not all of that study's levels are settled.", "At a charge of +1, with two unpaired electrons and 68% of the atoms' spin on one Pd, it has 6 O at 2.18 to 2.21 Å, where Li had 6 O at 2.09 to 2.26 Å. At a charge of 0, with one unpaired electron and 76% of the atoms' spin on one Pd, it has 6 O at 2.15 to 2.52 Å, where Li had 6 O at 2.09 to 2.26 Å. At a charge of +3, it has 6 O at 1.97 to 2.04 Å, where Li had 6 O at 2.09 to 2.26 Å, and lies 0.3 Å off the site. At a charge of −1, it has 3 O at 2.18 Å, where Li had 6 O at 2.09 to 2.26 Å (of which 3 O are now 3.14 Å away), and lies 1.0 Å off the site. At a charge of +4, with one unpaired electron and 75% of the atoms' spin on one O, it has 6 O at 1.94 to 2.02 Å, where Li had 6 O at 2.09 to 2.26 Å, and lies 0.3 Å off the site.", "The defect's own relaxation in HSE06 gained 0.50 eV at +5, 0.47 eV at +4, 0.12 eV at +3, 0.08 eV at +2, 0.03 eV at +1, 0.04 eV at 0 and 0.04 eV at −1.", "The following capture's numbers are only for information, and aren't settled, since one of its two states isn't counted as stable. At a charge of +3 the defect can capture an electron from the conduction-band bottom, which frees 2.67 eV. The atoms then move, by 2.0 amu^½ Å in mass-weighted distance, and give 1.22 eV to phonons, so the emission peaks at 1.44 eV. Of that relaxation, 0.35 eV is the correction for the cell's size, mostly for the ions' polarisation beyond it. The motion and its forces are only those within the cell. By the forces that set off that motion, the phonons' mean energy is 70 meV, and so the Huang–Rhys factor is 18. That makes the band 0.69 eV wide at half its height in the cold, and 0.74 eV at 300 K. The two states' parabolas cross 0.42 eV up, which is the classical barrier to capture without light. Any error in HSE06's gap passes into these energies. This capture is at the level (+3/+2), 2.46 eV above the valence-band top and 2.67 eV below the conduction-band bottom. That isn't among the levels above, since the state at a charge of +2 misses being stable by 0.02 eV where it comes nearest. In that state, with one unpaired electron and 62% of the atoms' spin on one Pd, it has 6 O at 2.01 to 2.23 Å, where Li had 6 O at 2.09 to 2.26 Å.", "Where Pd has a partly filled d or f shell, its levels are less sure, since its starting structures and spins come from semilocal functionals, and a hybrid too can misplace such a shell. At a charge of +5 the correction for the cell's size is 0.7 eV. It takes the charge as a point, and hasn't been tested here at so high a charge, so what rests on that state is less sure than usual.", "In such a compound of Nb, HSE06's gap may be too wide as well as too narrow, and the levels' depths err with it.", "The search can miss holes that are trapped on separate anions, and the hybrid was given a further start for them only where its notes say so, on one choice of atoms. So a state with several holes may lie lower than any here, by some tenths of an eV or more, which would move or add levels on the valence band's side."], "on DD-RSH-CAM": ["Our DFT code then relaxed the perfect cell and seven of the defect's structures in DD-RSH-CAM, on the same lattice. The perfect cell's atoms moved by up to 0.08 Å, which gained 1.75 eV, and the defect's structures were given the same moves beforehand. The valence-band top and the gap of 6.19 eV are DD-RSH-CAM's by our DFT code for the crystal's own cell, whose atoms were relaxed likewise, but on a k-mesh and with its symmetry kept. That widened the gap by 0.16 eV. DD-RSH-CAM's share of exact exchange falls from 100% at short range to 20% at long range, which is the inverse of the crystal's electronic permittivity, and is half way between at 0.3 Å. Where a band edge is made of d levels whose shell isn't full, DD-RSH-CAM's gap can be far too wide: by 1 to 3 eV in the monoxides from MnO to NiO (Liu et al., 2020, J. Phys.: Condens. Matter 32, 015502). In our tests it is 0.7 eV too wide in TiO₂, whose shell is empty, and in LiCoO₂, whose cobalt has no moment, it is 6.5 eV where HSE06 gives 4.2.", "The study in r²SCAN has these doubts. At a charge of +4, but for the move of the valence-band top to HSE06's, holes are bound hardly more deeply than in the perfect crystal, if at all, and may lie on the host. So that charge isn't counted. Whether a charge more positive than +3 is stable isn't known, since that turns on an energy that this method can't give. The hybrid started only from its structures, so a level beside a charge of +4 isn't settled here either.", "At each structure's end our DFT code searched for a lower electronic state, with the net spin free. The atoms were held in that search, so it can miss a state that is lower only once they have moved. For the states that count it found none more than 0.03 eV lower.", "With r²SCAN, VASP also relaxed the states that are stable or nearly so in a larger supercell, of 190 atoms whose images lie 13.7 Å apart, and corrected them likewise. That changed their energies by +0.15 eV at +5, −0.02 eV at +4, −0.10 eV at +3, 0.00 eV at +2, +0.01 eV at +1, −0.03 eV at 0 and −0.07 eV at −1. DD-RSH-CAM wasn't run in that cell, and its energies at those charges are given the same changes. A still larger cell might move a level by up to as much again, either way. Any other charge takes the change of the nearest one that was repeated.", "As the Fermi level rises through the gap, the defect's charge seems to go from +5 to +4, then +3, then +1, then 0, then −1. (+5/+4) isn't settled, and came out 1.33 eV above the valence-band top and 4.86 eV below the conduction-band bottom. (+4/+3) isn't settled, and came out 1.35 eV above the valence-band top and 4.84 eV below the conduction-band bottom. (+3/+1) lies 2.83 eV above the valence-band top and 3.37 eV below the conduction-band bottom. It takes more than one electron at once (negative U), and there the charge +2 lies 0.12 eV higher. (+1/0) lies 4.29 eV above the valence-band top and 1.90 eV below the conduction-band bottom. (0/−1) lies 4.93 eV above the valence-band top and 1.27 eV below the conduction-band bottom.", "Counting from the valence-band top, the study from r²SCAN's energies, in HSE06's gap of 5.0 eV, has (+5/+4) at 0.46 eV; (+4/+3) at 0.57 eV; (+3/+1) at 2.61 eV; (+1/−1) at 3.51 eV. That puts (+5/+4) 4.57 eV, (+4/+3) 4.46 eV, (+3/+1) 2.42 eV and (+1/−1) 1.52 eV below HSE06's conduction-band bottom. Not all of that study's levels are settled.", "At a charge of +3, it has 6 O at 1.94 to 2.03 Å, where Li had 6 O at 2.10 to 2.27 Å, and lies 0.3 Å off the site. At a charge of −1, it has 3 O at 2.21 Å, where Li had 6 O at 2.10 to 2.27 Å (of which 3 O are now 3.14 Å away), and lies 1.0 Å off the site. At a charge of +4, with one unpaired electron and 83% of the atoms' spin on one O, it has 6 O at 1.91 to 2.01 Å, where Li had 6 O at 2.10 to 2.27 Å, and lies 0.3 Å off the site.", "The defect's own relaxation in DD-RSH-CAM gained 0.89 eV at +5, 0.85 eV at +4, 0.27 eV at +3, 0.17 eV at +2, 0.05 eV at +1, 0.10 eV at 0 and 0.08 eV at −1.", "The following capture's numbers are only for information, and aren't settled, since one of its two states isn't counted as stable. At a charge of +3 the defect can capture an electron from the conduction-band bottom, which frees 3.25 eV. The atoms then move, by 2.2 amu^½ Å in mass-weighted distance, and give 1.45 eV to phonons, so the emission peaks at 1.79 eV. Of that relaxation, 0.32 eV is the correction for the cell's size, mostly for the ions' polarisation beyond it. The motion and its forces are only those within the cell. By the forces that set off that motion, the phonons' mean energy is 74 meV, and so the Huang–Rhys factor is 20. That makes the band 0.77 eV wide at half its height in the cold, and 0.82 eV at 300 K. The two states' parabolas cross 0.55 eV up, which is the classical barrier to capture without light. Any error in DD-RSH-CAM's gap passes into these energies. This capture is at the level (+3/+2), 2.94 eV above the valence-band top and 3.25 eV below the conduction-band bottom. That isn't among the levels above, since the state at a charge of +2 misses being stable by 0.12 eV where it comes nearest. In that state, with one unpaired electron and 66% of the atoms' spin on one Pd, it has 6 O at 1.99 to 2.26 Å, where Li had 6 O at 2.10 to 2.27 Å.", "Where Pd has a partly filled d or f shell, its levels are less sure, since its starting structures and spins come from semilocal functionals, and a hybrid too can misplace such a shell. At a charge of +5 the correction for the cell's size is 0.7 eV. It takes the charge as a point, and hasn't been tested here at so high a charge, so what rests on that state is less sure than usual.", "The search can miss holes that are trapped on separate anions, and the hybrid was given a further start for them only where its notes say so, on one choice of atoms. So a state with several holes may lie lower than any here, by some tenths of an eV or more, which would move or add levels on the valence band's side.", "No charge more positive than +5 was calculated, though it may reach one, so a level may be missing, and the formation energy too high."]}, "run_times": ["HSE06 single point, with a search for lower states, in our DFT code, 2 runs (80 atoms): 359 to 2,581 s each on 8 vCPUs (AMD EPYC, Intel Xeon).", "HSE06 relaxation, with a search for lower states, in our DFT code, 8 runs (80 atoms): 281 to 1,923 s each on 8 vCPUs (AMD EPYC, Intel Xeon).", "HSE06 band edges of the host in our DFT code (10 atoms): 14 s on 16 vCPUs (AMD EPYC).", "HSE06 relaxation of the host's own cell in our DFT code (10 atoms): 31 s on 8 vCPUs (AMD EPYC).", "HSE06 band edges of the host in our DFT code (10 atoms): 104 s on 8 vCPUs (Intel Xeon).", "DD-RSH-CAM single point, with a search for lower states, in our DFT code, 2 runs (80 atoms): 384 to 1,519 s each on 8 vCPUs (AMD EPYC).", "DD-RSH-CAM relaxation, with a search for lower states, in our DFT code, 8 runs (80 atoms): 386 to 5,281 s each on 8 vCPUs (AMD EPYC, Intel Xeon).", "DD-RSH-CAM band edges of the host in our DFT code (10 atoms): 30 s on 16 vCPUs (AMD EPYC).", "DD-RSH-CAM relaxation of the host's own cell in our DFT code (10 atoms): 57 s on 8 vCPUs (AMD EPYC).", "DD-RSH-CAM band edges of the host in our DFT code (10 atoms): 84 s on 8 vCPUs (Intel Xeon).", "HSE06 single point of a reference in our DFT code, 2 runs (1 atoms): 10 to 21 s each on 8 vCPUs (AMD EPYC).", "r²SCAN single point, with a search for lower states, in our DFT code, 6 runs (80 atoms): 29 to 321 s each on 8 vCPUs (AMD EPYC, Intel Xeon).", "r²SCAN single point of a reference in our DFT code, 2 runs (1 atoms): 3 s each on 8 vCPUs (AMD EPYC).", "G₀W₀ of the host in our DFT code (10 atoms): 11 s on 16 vCPUs (AMD EPYC).", "G₀W₀ of a doped supercell in our DFT code (80 atoms): 69 s on 16 vCPUs (Intel Xeon)."]}